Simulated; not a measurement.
{"formula": "Ba4Sb2O", "space_group": "P2_1/m", "property": "band gap under pressure", "method": {"name": "r²SCAN+rVV10, from cells of slightly less and more volume with the shape and atoms relaxed, at 0 K", "program": "dft", "known_error": "In our tests of r²SCAN on nine mostly stiff crystals without moments, the gap's dE/d ln V was on average 1.0 eV from the measured one and its dE/dP 7 meV per GPa, though a soft crystal's error per GPa can be many times that."}, "notes": ["The slopes leave out spin–orbit coupling, which can change them.", "The remaining notes are on the crystal's structure and ground state.", "Without spin–orbit coupling, a narrow gap in r²SCAN+rVV10 of a compound of Sb, Te, Hg or Tl can be too wide as well as too narrow.", "With spin–orbit coupling a gap in r²SCAN+rVV10 is usually too narrow, so it needn't be nearer the real one than the gap without."], "caution": "Some of these results are doubtful; see the notes after them.", "values": {"gap_slope_with_pressure_meV_per_GPa": -21.1, "gap_slope_with_log_volume_eV": 0.46, "least_direct_gap_slope_with_log_volume_eV": null, "hydrostatic_bulk_modulus_GPa": 21.7}, "structure": {"cell": {"a": 7.247, "b": 7.553, "c": 10.322, "beta": 111.2}, "sites": [["Ba", "2e", 0.0828, 0.25, 0.3531], ["Ba", "2e", 0.1272, 0.25, 0.9477], ["Ba", "4f", 0.4819, 0.5012, 0.7318], ["Sb", "2e", 0.7026, 0.25, 0.0406], ["Sb", "2e", 0.8019, 0.25, 0.5843], ["O", "2e", 0.2955, 0.25, 0.211]], "relaxed_in": "r²SCAN+rVV10", "starting_structure": "a calculated one from the Alexandria database"}, "ground_state": {"method": "r²SCAN+rVV10", "program": "dft", "energy_above_hull_meV_per_atom": 63, "band_gap_eV": 1.16, "band_gap_with_spin_orbit_eV": 1.04, "magnetic_order": "none"}, "notes_on_the_results": {"notes": ["With 2% less and more volume (steps of 0.02 in ln V), and the shape and atoms relaxed, the pressure changes by +0.45 and −0.42 GPa, which is a bulk modulus of 21.7 GPa. Each 1% of volume changes a by 0.59%, b by 0.33% and c by −0.03%, and the angles too.", "The r²SCAN+rVV10 gap changes by −9 meV when squeezed and by +9 meV when stretched, so dE/d ln V is 0.46 eV and dE/dP is −21.1 meV per GPa.", "The least direct gap changes by −17 meV when squeezed and by −69 meV when stretched. Those make no single slope. The squeezed side alone gives a dE/d ln V of 0.83 eV and the stretched side −3.46, and neither counts as a result.", "A slope of under 1 eV in the volume is within the method's error, so even its sign is unsure.", "The remaining notes are on the crystal's structure and ground state.", "The crystal lies 63 meV per atom above another structure of this formula, one built by analogy with a form of Ba₄Bi₂O, in space group I4mm.", "Another structure of this formula, one from the Materials Project in space group I4/mmm, lies 59 meV per atom below the crystal."]}, "run_times": {"this_property": ["r²SCAN+rVV10 relaxation in a fixed cell, 7 runs (14 atoms, 72 k-points): from 14 s (3 steps) to 43 s (4 steps) on 16 vCPUs, summing to 3.5 min.", "r²SCAN+rVV10 single point with band energies, 3 runs (14 atoms, bands at 32 k-points): from 8 s (24 k-points) to 8 s (3×3×3 k-mesh) on 16 vCPUs (AMD EPYC), summing to 24 s.", "Together these used 62 vCPU-minutes."]}}